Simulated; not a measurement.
{"formula": "SrAgBi", "space_group": "P6_3/mmc", "property": "surface energy and work function", "of": {"face": "(1 0 -1 0)", "termination": "Ag (out of AgBi), with Bi (out of AgBi) at 1.41 Å and 2 Sr at 2.82 Å beneath it as cut"}, "method": {"name": "r²SCAN+rVV10 on a slab", "program": "dft", "known_error": "In our r²SCAN tests, work functions were 0.2 eV too low on average and up to 0.7 (37 faces of 16 crystals), and five elements' mean surface energies within 21% of measurement; compounds' are untested."}, "notes": ["The surface stress is rough: in our test on one face of a metal, it went from 0.8 to 1.9 N/m with the mesh and the thickness.", "The cut isn't flat, but goes round some atoms.", "The cut breaks 19.1 Sr–Ag (3.54 Å), 9.5 Sr–Bi (3.54 Å) and 4.8 Ag–Bi (2.82 Å) bonds per nm², for the two new faces together.", "The slab is bare and stoichiometric. A learned potential (PET-OMat) chose its cut and starting positions, from which r²SCAN+rVV10 relaxed it, with its middle held. A reconstruction may have been missed, and no other thickness was tried.", "The values leave out spin–orbit coupling."], "caution": "The crystal's structure or ground state is in some doubt; see the notes after the results.", "structure": {"cell": {"a": 4.879, "c": 8.596}, "sites": [["Sr", "2a", 0, 0, 0], ["Ag", "2c", "1/3", "2/3", 0.25], ["Bi", "2d", "1/3", "2/3", 0.75]], "relaxed_in": "r²SCAN+rVV10", "starting_structure": "a measured one from the Crystallography Open Database", "slab": {"atoms": 24, "thickness_A": 16.9, "surface_cell": {"a": 4.88, "b": 8.6, "gamma": 90.0}}}, "values": {"surface_energy_J_per_m2": 0.84, "work_function_eV": 3.57, "tensile_surface_stress_averaged_over_directions_N_per_m": -0.1, "outer_atoms_move_out_from_slab_middle_A": {"Ag": -0.3}}, "ground_state": {"method": "r²SCAN+rVV10", "program": "dft", "energy_above_hull_meV_per_atom": 0, "magnetic_order": "none"}, "notes_on_the_results": {"notes": ["Another cut of this face gives 0.98 J/m².", "The remaining notes are on the crystal's structure and ground state.", "The ground state's bands, in r²SCAN+rVV10, touch or overlap only slightly, and that functional can close a real gap."]}, "run_times": {"this_property": ["The learned potential PET-OMat, first guess at the structure, which DFT may not use (6 atoms): 7 s on 4 vCPUs (Intel Xeon).", "The learned potential PET-OMat, screening and relaxations of candidate slabs, 3 runs (at most 112 atoms): from 34 s (1 face) to 5.0 min (13 faces) on 16 vCPUs (AMD EPYC), summing to 6.9 min.", "r²SCAN+rVV10 relaxation in a fixed cell, 4 runs (cell with vacuum): from 38 s (30 atoms, 24 k-points, 5 steps) to 79 s (24 atoms, 40 k-points, 5 steps) on 16 vCPUs (AMD EPYC), summing to 3.3 min.", "r²SCAN+rVV10 single point, 3 runs: from 51 s (6 atoms, 1,344 k-points) to 4.7 min (30 atoms, 60 k-points, cell with vacuum) on 4 vCPUs, summing to 8.4 min.", "r²SCAN+rVV10 single point, 4 runs: from 20 s (12 atoms, 672 k-points) to 82 s (24 atoms, 84 k-points, cell with vacuum) on 16 vCPUs (AMD EPYC), summing to 3.4 min.", "Together these used 4.2 vCPU-hours.", "These runs were for 4 cuts of its faces together."]}}